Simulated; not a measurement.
{"formula": "AuAsO3", "space_group": "C2/m", "property": "electric field gradients and quadrupole couplings", "method": {"name": "r²SCAN", "program": "dft", "known_error": "These runs use's own PAW data, which differ from the ground state's."}, "notes": ["The gradients are for atoms at rest. Vzz is the tensor's principal value of largest size. A coupling is the size of eQVzz/h, for the isotope's tabulated quadrupole moment Q (Stone, IAEA, INDC(NDS)-0833, 2021). A site's number counts its element's sites in the structure's order.", "Spin–orbit coupling is left out, which can move the gradients at and beside Au. In our tests it moved some heavy elements' by next to nothing, and Bi's in Bi₂Se₃ by over half."], "caution": "Some of these results are doubtful; see the notes after them.", "structure": {"cell": {"a": 4.976, "b": 8.406, "c": 6.325, "beta": 104.47}, "sites": [["Au", "4g", 0, 0.1719, 0], ["As", "4h", 0, 0.3397, 0.5], ["O", "4i", 0.4386, 0, 0.6721], ["O", "8j", 0.1333, 0.1871, 0.3377]], "relaxed_in": "r²SCAN", "starting_structure": "a calculated one from the Open Quantum Materials Database"}, "values": {"sites": {"Au": {"Vzz_1e21_V_per_m2": -16.3, "asymmetry": 0.0, "Vzz_axis": "towards a neighbouring O", "isotope": "197Au", "quadrupole_coupling_size_MHz": 216, "highest_NQR_line_MHz": 108}, "As": {"Vzz_1e21_V_per_m2": 4.98, "asymmetry": 0.36, "isotope": "75As", "quadrupole_coupling_size_MHz": 37.5, "highest_NQR_line_MHz": 19.1}, "O1": {"Vzz_1e21_V_per_m2": 12.2, "asymmetry": 0.99, "isotope": "17O", "quadrupole_coupling_size_MHz": 7.58, "highest_NQR_line_MHz": 2.01}, "O2": {"Vzz_1e21_V_per_m2": -14.3, "asymmetry": 0.17, "isotope": "17O", "quadrupole_coupling_size_MHz": 8.87, "highest_NQR_line_MHz": 2.65}}}, "ground_state": {"method": "r²SCAN", "program": "dft", "energy_above_hull_meV_per_atom": 57, "magnetic_order": "none"}, "notes_on_the_results": {"notes": ["By Löwdin's projections in the DFT code, Au's d orbitals hold 9.61 electrons, and dxy + dx²−y² − (dxz + dyz)/2 − dz² is +0.31, with z along the axis of Vzz. These counts move charge from anions to cations, so they compare only between sites with like neighbours, and to about 0.03 electron. A positive imbalance makes Vzz more positive, but uneven p orbitals, which aren't counted, often outweigh it.", "The gradient at Au is less sure than the known error says. Those of linear gold(I) were 11 to 38% too small, and those of square-planar gold(III) up to 1.9 mm/s off, most of all where the measured one is near zero.", "At As, O1 and O2, a coarser mesh of k-points may change the gradient by up to a quarter, or by 0.04 × 10²¹ V/m² where it is small.", "Where the asymmetry is near 1, Vzz's sign and axis say little.", "The remaining notes are on the crystal's structure and ground state.", "The ground state's bands, in r²SCAN, touch or overlap only slightly, and that functional can close a real gap."]}, "run_times": {"this_property": ["r²SCAN single point with electric field gradients (10 atoms, 3,468 k-points): 88 s on 16 vCPUs (Intel Xeon).", "r²SCAN single point with electric field gradients on a coarser k-mesh as a check (10 atoms, 1,521 k-points): 96 s on 4 vCPUs (Intel Xeon).", "r²SCAN single point (10 atoms, 700 k-points): 13 s on 16 vCPUs (AMD EPYC).", "Together these used 33 vCPU-minutes."]}}